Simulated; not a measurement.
{"formula": "Cu3Se2Br", "space_group": "Cc", "property": "orbital make-up of the electronic states", "method": {"name": "r²SCAN, with Löwdin's projections of the states", "program": "our DFT code", "known_error": "In our tests on 61 crystals, our DFT code and VASP agreed within 0.05 eV on a centre and 1 point on a share nine times in ten, but another choice of orbitals often changes a share by 10 to 60% of itself, and typically moves a centre by 0.1 eV, or by 0.3 for an early metal's d and 0.7 for a metal's p."}, "notes": ["Our DFT code projects the states on free atoms' orbitals, made orthogonal by Löwdin's method, and our own script averages over energy, so counts and shares are approximate.", "A shell's centre is the mean energy of the middle 80% of its filled states, over all its element's atoms, and its marks are the means around their 10% and 90% points. Its count includes its share of the bonds, so a formally empty shell has one too.", "Energies are from the Fermi level, and states are counted down to −12 eV, or −17 for Se 4p and Br 4p. A shell may have gaps between its marks, so its centre is a mean and needn't be a level. Weight in a distant band can pull a mark far out, and the centre too.", "Densities of states are of both spins, and are converged to about 5%, except beside narrow peaks and in dips. Those at the Fermi level are averaged over about 0.1 eV, so beside a steep edge they take in its tail.", "The rest of the states lies in shells that aren't named, such as most elements' outer s, or in no orbital, as between the atoms. Most metals' empty p shells aren't projected on, so their neighbours' counts and shares take in part of that weight.", "These states are calculated without spin–orbit coupling, which would split Br 4p and Se 4p.", "The remaining notes are on the crystal's structure and ground state.", "r²SCAN binds monovalent Cu in halides too weakly against divalent Cu and the metal, by 0.3 to 0.5 eV for each Cu atom in our tests against measurement. So it makes the real CuCl, CuBr and CuI unstable, and halides with less Cu too stable."], "structure": {"cell": {"a": 6.806, "b": 11.788, "c": 6.699, "beta": 109.18}, "sites": [["Cu", "4a", 0, 0.0852, 0], ["Cu", "4a", 0.034, 0.2391, 0.5051], ["Cu", "4a", 0.0414, 0.4056, 0.0218], ["Se", "4a", 0.3983, 0.2513, 0.6349], ["Se", "4a", 0.4008, 0.4185, 0.1313], ["Br", "4a", 0.3962, 0.0829, 0.1298]], "relaxed_in": "r²SCAN", "starting_structure": "a calculated one from the Alexandria database"}, "values": {"filled_shells": {"Cu 3d": {"electrons_per_atom": 9.6, "centre_eV": -2.22, "lower_mark_eV": -3.9, "upper_mark_eV": -0.9}, "Se 4p": {"electrons_per_atom": 4.8, "centre_eV": -3.19, "lower_mark_eV": -5.1, "upper_mark_eV": -0.4}, "Br 4p": {"electrons_per_atom": 5.5, "centre_eV": -4.1, "lower_mark_eV": -5.3, "upper_mark_eV": -1.0}}, "states_at_the_fermi_level_per_eV_per_atom": 0.66, "mean_states_per_eV_per_atom_in_ranges_from_the_fermi_level": {"−1.5 to 0 eV": 1.12, "−0.3 to 0 eV": 0.8, "0 to 0.3 eV": 0.53, "0 to 1.5 eV": 0.22}, "shares_at_the_fermi_level_percent": {"Se 4p": 48, "Cu 3d": 41, "Br 4p": 6, "the rest": 5}, "states_at_the_fermi_level_per_eV_per_atom_of_its_element": {"Cu 3d": 0.54, "Se 4p": 0.95, "Br 4p": 0.23}}, "ground_state": {"method": "r²SCAN", "program": "our DFT code", "energy_above_hull_meV_per_atom": 16, "magnetic_order": "none"}, "notes_on_the_results": {"notes": ["Within 1.5 eV of the Fermi level the density of states, per eV and atom and averaged over about 0.1 eV, is highest (1.45) at −1.20 eV. It stays above half of that from −2.53 to −0.08 eV, which reaches beyond those 1.5 eV. Within 1.5 eV of the Fermi level it is lowest (0.000) at the upper end of that range."]}, "run_times": {"this_property": ["Our DFT code, r²SCAN single point with density of states (12 atoms, 294 k-points, 1,584-point k-mesh for the density of states): 3.6 min on 16 vCPUs (Intel Xeon)."]}}